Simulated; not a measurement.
{"material": "amorphous Si₅₆B₄₄ oxide", "family": "silicate glasses and oxynitrides", "design": {"base": "Si", "second": "B", "second_percent": 44, "third": null, "third_percent": 0, "fourth": null, "fourth_percent": 0, "nitrogen": 0}, "nominal_atomic_percent": {"B": 15.83, "O": 64.03, "Si": 20.14}, "method": "One cell of this glass, which learned potentials quenched from the melt and DFT then relaxed. One cell's values scatter about the glass's. Springs kept the hot anions from pairing. So fast a quench leaves more disorder than a real glass has, and the composition may really crystallise or unmix. VASP then calculated the cells in r²SCAN+rVV10 at one k-point, without spin. A cell counts as relaxed if no force is over 0.15 eV/Å. A learned potential proposes how the ions follow a strain or a field, and directions in which it slides are pinned. That can leave one cell's modulus a fifth too high. The moduli are Voigt's averages, an upper bound. Neighbours are counted within 1.32 times the cation's usual distance to its three nearest anions, and their means are over the cations. The mean bond length averages each kind of bond's median. The formation energy is from the elements' crystals and molecules, whose runs had their own cutoff and k-meshes, with no correction. The electrons' responses are plain r²SCAN's. The spectrum is of independent electrons on a finer mesh, with the empty bands raised by HSE06's shift. Tauc's line is fitted where α is 30,000 to 200,000 per cm, and no gap is given where it ends well below the cells' lowest transitions. The index is at 633 nm, from ε∞ in a finite field, with that spectrum's dispersion.", "check_against_measurements": {"summary": "Against measurements on dense films and bulk glasses of oxides and oxynitrides, this method's mean error, and its root-mean-square error in a change, were: density 1% low and 5% (45 cases); Young's modulus 18% low and 21% (29 cases); index 1% high and 3% (34 cases); dielectric constant κ 3% low and 37% (76 cases); Tauc gap 13% low and 23% (31 cases, and 1 with no value). Over amorphous materials of all sorts, they were 1% high and 2% for 50 bond lengths, and 1% high and 13% for 53 coordination numbers. No formation energy or thermal conductivity was compared.", "properties": {"density": {"bar": "met", "least_change_taken_as_resolved": "12%"}, "Young's modulus": {"bar": "missed, with an error in a change of 21% (23% among films), against a bar of 11% and 64% for predicting no change", "least_change_taken_as_resolved": "26%"}, "refractive index": {"bar": "missed, with an error in a change of 4.1% among films, against a bar of 3.5% and 19% for predicting no change", "least_change_taken_as_resolved": "7%"}, "dielectric constant κ": {"bar": "missed, with an error in a change of 37% (45% among films), against a bar of 15% and 90% for predicting no change", "least_change_taken_as_resolved": "57%"}, "Tauc gap": {"bar": "missed, with an error in a change of 23%, against a bar of 9% and 39% for predicting no change", "least_change_taken_as_resolved": "26%"}, "mean bond length": {"bar": "missed, with an error in a change of 2.7% among films, against a bar of 2% and 22% for predicting no change", "least_change_taken_as_resolved": "4%"}, "mean coordination number": {"bar": "missed, with an error in a change of 13% (15% among films), against a bar of 10% and 69% for predicting no change", "least_change_taken_as_resolved": "17%"}}}, "atoms_in_the_cell": {"B": 16, "O": 64, "Si": 20}, "density_g_per_cm3": 1.989, "youngs_modulus_gpa": 34.359, "mean_coordination": 3.528, "mean_bond_length_angstrom": 1.524, "formation_energy_ev_per_atom": -2.78, "static_dielectric_constant": 3.488, "refractive_index": 1.445, "tauc_gap_ev": 8.307, "bulk_modulus_gpa": 34.306, "shear_modulus_gpa": 12.887, "electronic_dielectric_constant": 2.067, "hse06_gap_between_levels_at_gamma_ev": 7.352, "failures": [], "structure_from_the_learned_potential": {"cubic_cell_side_angstrom": 11.3, "positions_angstrom": {"B": [[5.56, 7.04, 4.049], [6.734, 3.734, 7.913], [10.236, 6.0, 0.84], [9.142, 8.45, 2.782], [5.494, 2.125, 0.075], [7.823, 5.975, 1.106], [10.924, 10.288, 5.528], [7.771, 10.57, 2.748], [1.857, 0.329, 5.659], [11.174, 5.435, 9.978], [2.557, 4.366, 0.016], [0.542, 8.067, 6.405], [8.519, 2.895, 2.959], [6.008, 0.02, 10.174], [4.871, 9.564, 11.281], [4.862, 8.348, 2.078]], "O": [[0.107, 6.825, 6.741], [4.991, 2.782, 10.275], [0.07, 0.575, 10.097], [6.572, 2.496, 7.345], [2.451, 3.143, 10.689], [8.92, 6.308, 0.471], [11.207, 6.088, 11.187], [7.518, 10.949, 4.026], [2.575, 2.201, 2.51], [8.857, 6.474, 6.103], [2.387, 7.738, 9.378], [5.626, 2.793, 1.24], [4.912, 1.342, 3.364], [0.358, 3.509, 3.003], [5.472, 8.764, 0.916], [0.922, 5.521, 9.119], [10.979, 8.938, 5.793], [5.638, 10.016, 10.237], [4.393, 6.362, 4.189], [10.096, 4.653, 9.707], [7.884, 8.94, 5.741], [6.63, 0.532, 9.076], [3.022, 5.471, 10.642], [7.274, 2.508, 3.304], [5.69, 7.995, 3.092], [1.816, 8.418, 6.776], [5.111, 3.944, 3.525], [7.728, 0.178, 1.727], [7.929, 4.143, 8.416], [8.959, 1.288, 10.923], [8.966, 7.517, 3.75], [3.497, 8.423, 2.218], [9.698, 10.878, 5.447], [4.803, 0.527, 7.18], [10.895, 5.4, 4.697], [3.387, 9.89, 8.286], [9.085, 3.949, 3.605], [2.566, 4.516, 3.861], [6.602, 6.799, 4.896], [3.557, 9.94, 0.106], [4.102, 4.356, 5.917], [3.116, 10.955, 2.509], [8.15, 9.304, 2.431], [10.321, 11.166, 1.511], [5.723, 4.643, 7.956], [1.22, 9.625, 1.359], [10.626, 9.376, 10.901], [2.109, 0.43, 6.997], [3.265, 0.978, 9.322], [0.736, 9.631, 8.696], [9.271, 2.263, 2.004], [10.208, 4.458, 7.072], [6.806, 5.632, 1.686], [5.775, 0.796, 11.284], [7.35, 0.11, 6.57], [3.459, 3.26, 8.188], [9.598, 10.878, 8.896], [2.754, 0.88, 4.802], [10.339, 8.531, 2.123], [3.348, 5.825, 7.994], [9.799, 2.292, 8.573], [2.168, 4.504, 1.299], [0.724, 11.029, 5.202], [10.504, 5.63, 2.096]], "Si": [[2.428, 6.131, 9.286], [3.414, 0.167, 7.922], [9.51, 3.881, 8.408], [9.082, 0.881, 1.189], [6.342, 0.906, 7.53], [2.127, 8.903, 8.295], [4.177, 4.532, 7.493], [8.059, 7.46, 5.11], [3.33, 1.014, 3.306], [3.521, 2.543, 9.625], [1.923, 3.663, 2.659], [9.864, 1.065, 9.593], [5.744, 2.637, 2.85], [2.798, 9.727, 1.537], [10.974, 10.329, 9.638], [10.536, 4.614, 3.349], [8.107, 10.518, 5.48], [10.317, 5.783, 6.149], [10.934, 9.699, 1.161], [4.062, 4.802, 4.379]]}}, "structure_relaxed_by_dft": {"cubic_cell_side_angstrom": 11.365, "positions_angstrom": {"B": [[5.635, 7.072, 4.029], [6.693, 3.71, 7.819], [10.232, 5.996, 0.897], [9.217, 8.487, 2.797], [5.486, 2.272, 0.082], [7.804, 5.935, 1.276], [11.097, 10.337, 5.585], [7.924, 10.688, 2.81], [1.974, 0.317, 5.728], [11.1, 5.482, 10.029], [2.419, 4.283, 11.335], [0.593, 8.083, 6.431], [8.564, 2.901, 2.928], [6.137, 0.181, 10.273], [4.941, 9.767, 0.019], [4.934, 8.439, 2.063]], "O": [[0.127, 6.846, 6.759], [4.963, 2.864, 10.316], [0.108, 0.606, 10.095], [6.514, 2.454, 7.291], [2.402, 3.081, 10.659], [8.886, 6.302, 0.637], [11.131, 6.12, 11.245], [7.765, 11.175, 4.072], [2.579, 2.211, 2.583], [8.931, 6.575, 6.128], [2.298, 7.731, 9.476], [5.467, 2.944, 1.259], [4.945, 1.318, 3.294], [0.34, 3.476, 3.152], [5.549, 8.933, 0.926], [0.811, 5.539, 9.194], [11.144, 8.969, 5.77], [5.7, 10.263, 10.351], [4.478, 6.379, 4.174], [9.998, 4.738, 9.719], [8.007, 9.035, 5.648], [6.774, 0.647, 9.156], [2.887, 5.432, 10.735], [7.288, 2.533, 3.15], [5.759, 8.015, 3.051], [1.855, 8.422, 6.864], [5.126, 3.884, 3.703], [7.868, 0.139, 1.711], [7.896, 4.107, 8.323], [9.092, 1.311, 11.0], [9.044, 7.489, 3.708], [3.566, 8.507, 2.203], [9.873, 10.943, 5.58], [4.936, 0.329, 7.299], [10.914, 5.423, 4.728], [3.405, 9.863, 8.44], [9.104, 3.957, 3.603], [2.6, 4.633, 3.695], [6.675, 6.877, 4.893], [3.619, 10.121, 0.162], [3.865, 4.474, 5.926], [3.049, 11.011, 2.59], [8.22, 9.38, 2.605], [10.455, 11.229, 1.514], [5.678, 4.623, 7.835], [1.256, 9.63, 1.335], [10.718, 9.476, 10.938], [2.253, 0.36, 7.064], [3.38, 0.939, 9.384], [0.735, 9.696, 8.72], [9.38, 2.248, 2.036], [10.216, 4.508, 7.102], [6.792, 5.568, 1.847], [5.946, 0.992, 0.005], [7.491, 0.083, 6.651], [3.463, 3.207, 8.176], [9.664, 10.975, 8.946], [2.852, 0.906, 4.87], [10.381, 8.586, 2.074], [3.288, 5.788, 8.124], [9.842, 2.345, 8.638], [1.914, 4.355, 1.215], [0.832, 11.086, 5.286], [10.601, 5.58, 2.113]], "Si": [[2.33, 6.12, 9.38], [3.519, 0.06, 8.026], [9.485, 3.919, 8.415], [9.21, 0.88, 1.195], [6.441, 0.865, 7.583], [2.117, 8.91, 8.387], [4.094, 4.535, 7.497], [8.143, 7.523, 5.085], [3.353, 1.016, 3.343], [3.528, 2.527, 9.633], [1.865, 3.649, 2.659], [9.947, 1.1, 9.636], [5.727, 2.674, 2.843], [2.824, 9.81, 1.561], [11.053, 10.42, 9.663], [10.577, 4.604, 3.399], [8.278, 10.624, 5.522], [10.367, 5.833, 6.181], [11.033, 9.749, 1.141], [4.039, 4.849, 4.377]]}}, "run_times": ["melt and quench on the learned potential PET-MAD-S 1.6, 5 runs (100 to 103 atoms): 2,860 to 8,639 s each on 4 vCPUs (AMD EPYC, Intel Xeon).", "r²SCAN+rVV10 relaxation in VASP, 6 runs (100 to 103 atoms): 281 to 1,478 s each on 16 vCPUs (AMD EPYC, Intel Xeon).", "r²SCAN response to a field in VASP, 4 runs (100 to 103 atoms): 679 to 1,328 s each on 16 vCPUs (AMD EPYC, Intel Xeon).", "r²SCAN response to a field in VASP (again, by damped steps, as the Born charges had missed their sum rule), 4 runs (100 to 103 atoms): 1,005 to 2,899 s each on 16 vCPUs (AMD EPYC, Intel Xeon).", "r²SCAN+rVV10 force constants in VASP, 4 runs (100 to 103 atoms): 400 to 661 s each on 16 vCPUs (AMD EPYC, Intel Xeon).", "r²SCAN+rVV10 elastic constants in VASP, 6 runs (100 to 103 atoms): 625 to 2,068 s each on 16 vCPUs (AMD EPYC, Intel Xeon).", "HSE06 levels in VASP, 4 runs (100 to 103 atoms): 73 to 115 s each on 16 vCPUs (AMD EPYC, Intel Xeon).", "r²SCAN optical spectrum in VASP, 4 runs (100 to 103 atoms): 391 to 436 s each on 16 vCPUs (Intel Xeon).", "melt and quench on the learned potential PET-MAD-S 1.6 (with VASP's single points, to correct its pressure) (100 atoms): 4,108 s on 4 vCPUs (AMD EPYC)."]}